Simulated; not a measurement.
{"material": "amorphous Cu₅₅Ta₄₅", "family": "amorphous metals", "design": {"base": "Cu", "second": "Ta", "second_percent": 45, "third": null, "third_percent": 0, "fourth": null, "fourth_percent": 0}, "nominal_atomic_percent": {"Cu": 55.0, "Ta": 45.0}, "method": "One cell of this glass, which learned potentials quenched from the melt and DFT then relaxed. One cell's values scatter about the glass's. So fast a quench leaves more disorder than a real glass has, and the composition may really crystallise or unmix. VASP then calculated the cells in r²SCAN at one k-point, without spin. A cell counts as relaxed if no force is over 0.15 eV/Å. For the moduli, our DFT code relaxed the atoms of this cell further, to a tolerance of 0.01 eV/Å, in r²SCAN at one k-point, at VASP's volume and with spin treated as in VASP. No atom moved by more than 0.02 Å. Our DFT code then relaxed the atoms again under each of six strains, at ±1%. A cell gives no moduli if an atom then moves by over 0.15 Å. One k-point is coarse for a metal, so a finer mesh could move the moduli either way. The moduli are Voigt's averages, an upper bound. Neighbours are counted within the mean of their solid-angle shells, and their means are over the atoms. The mean bond length averages each kind of bond's median. The formation energy is from the elements' crystals and molecules, whose runs had their own cutoff and k-meshes, with no correction.", "check_against_measurements": {"summary": "Against measurements on amorphous metals, this method's mean error, and its root-mean-square error in a change, were: density 3% high and 9% (31 cases); Young's modulus 9% low and 17% (58 cases, and 2 with no value). Over amorphous materials of all sorts, they were 1% high and 2% for 50 bond lengths, and 1% high and 13% for 53 coordination numbers. No formation energy or thermal conductivity was compared. Magnetisations were compared almost only for alloys rich in Fe, Co and Ni. The spins start parallel, so a dilute alloy can keep a moment here and really be no ferromagnet, as Co₄₅Y₅₅ did, with 0.12 T. Moduli for which DFT relaxed the atoms under strain, as here, weren't compared with measurements. In those that were, a learned potential proposed how the atoms shift, which relaxes them less fully, and so gives stiffer values. So this record's method is probably further below measured moduli, on average, than that comparison shows.", "properties": {"density": {"bar": "missed, with an error in a change of 9%, against a bar of 5.5% and 80% for predicting no change", "least_change_taken_as_resolved": "10%"}, "Young's modulus": {"bar": "unchecked", "least_change_taken_as_resolved": "22%"}}}, "atoms_in_the_cell": {"Cu": 55, "Ta": 45}, "density_g_per_cm3": 13.11, "youngs_modulus_gpa": 118.658, "mean_coordination": 12.3, "mean_bond_length_angstrom": 2.767, "formation_energy_ev_per_atom": 0.163, "bulk_modulus_gpa": 177.674, "shear_modulus_gpa": 42.723, "failures": [], "structure_from_the_learned_potential": {"cubic_cell_side_angstrom": 11.367, "positions_angstrom": {"Cu": [[5.794, 5.344, 9.494], [1.808, 2.151, 4.492], [4.696, 3.293, 4.722], [6.441, 6.978, 1.445], [0.387, 10.08, 4.485], [4.447, 6.473, 7.479], [6.655, 6.88, 7.966], [9.657, 3.588, 2.422], [7.209, 3.998, 4.786], [6.906, 11.081, 1.903], [7.992, 2.016, 1.757], [7.664, 10.56, 9.453], [4.363, 5.409, 2.867], [0.785, 0.001, 9.443], [5.357, 5.581, 5.23], [7.453, 3.869, 10.858], [0.894, 3.373, 10.711], [2.843, 9.261, 1.777], [7.835, 6.353, 10.94], [6.913, 6.154, 3.563], [5.793, 7.66, 10.573], [4.777, 7.768, 3.218], [8.006, 8.227, 9.173], [2.425, 7.066, 2.834], [4.014, 0.086, 1.842], [5.188, 10.228, 3.534], [2.175, 10.766, 11.359], [10.272, 10.243, 6.239], [6.461, 1.87, 5.744], [0.25, 1.118, 0.123], [7.911, 2.773, 8.674], [7.339, 11.068, 4.586], [9.024, 0.142, 0.427], [9.647, 2.597, 0.034], [0.956, 8.965, 6.556], [0.971, 7.307, 4.782], [9.535, 0.99, 9.527], [3.626, 9.051, 10.688], [3.283, 8.87, 7.172], [7.965, 5.019, 1.612], [1.911, 1.96, 8.766], [3.63, 0.699, 4.289], [3.988, 7.112, 0.938], [3.499, 4.555, 6.419], [6.201, 3.791, 2.65], [10.302, 1.224, 2.251], [0.428, 8.665, 2.654], [11.054, 3.631, 4.407], [5.364, 9.194, 1.266], [5.866, 1.39, 3.466], [11.021, 1.035, 7.505], [8.466, 1.877, 4.098], [7.385, 1.363, 10.602], [9.168, 5.341, 3.961], [3.371, 6.912, 5.125]], "Ta": [[5.244, 11.097, 10.803], [6.107, 4.05, 7.266], [5.089, 2.579, 9.622], [9.875, 8.044, 4.635], [11.028, 9.89, 0.39], [7.956, 9.176, 0.363], [5.474, 9.212, 8.525], [10.066, 10.035, 8.805], [10.841, 1.094, 4.869], [3.447, 11.183, 8.782], [1.075, 3.348, 6.712], [8.555, 0.733, 6.734], [0.545, 5.764, 9.315], [9.144, 3.356, 6.394], [4.859, 4.583, 0.329], [10.117, 7.641, 10.385], [1.159, 7.516, 0.422], [5.612, 1.993, 0.932], [10.299, 7.667, 7.544], [3.533, 2.826, 2.503], [10.382, 5.094, 0.187], [8.003, 6.35, 6.009], [9.44, 7.439, 1.798], [10.631, 3.217, 8.836], [1.449, 0.16, 2.567], [7.318, 8.719, 3.469], [4.949, 10.793, 6.125], [2.219, 5.028, 0.837], [3.874, 2.024, 6.847], [2.855, 9.402, 4.436], [1.275, 8.734, 9.186], [8.84, 5.365, 8.681], [3.295, 6.763, 9.782], [2.1, 4.762, 4.228], [10.781, 5.462, 6.237], [3.026, 4.234, 9.08], [2.909, 1.908, 0.003], [1.861, 0.08, 6.414], [6.177, 0.703, 8.144], [1.875, 6.476, 7.127], [5.543, 8.17, 5.701], [9.493, 10.284, 2.895], [0.789, 2.989, 2.044], [0.061, 5.825, 2.748], [7.821, 9.323, 6.701]]}}, "structure_relaxed_by_dft": {"cubic_cell_side_angstrom": 11.381, "positions_angstrom": {"Cu": [[5.813, 5.394, 9.576], [1.793, 2.125, 4.494], [4.732, 3.304, 4.715], [6.471, 7.05, 1.407], [0.373, 10.08, 4.515], [4.432, 6.502, 7.489], [6.649, 6.853, 7.963], [9.671, 3.662, 2.368], [7.262, 4.018, 4.856], [6.987, 11.113, 1.909], [7.983, 2.088, 1.741], [7.626, 10.556, 9.358], [4.383, 5.417, 2.901], [0.788, 11.336, 9.496], [5.406, 5.603, 5.28], [7.505, 3.877, 10.947], [0.894, 3.399, 10.732], [2.838, 9.251, 1.771], [7.837, 6.402, 10.923], [6.832, 6.14, 3.535], [5.825, 7.764, 10.527], [4.777, 7.802, 3.196], [8.038, 8.223, 9.085], [2.445, 7.047, 2.812], [3.983, 0.068, 1.811], [5.181, 10.247, 3.508], [2.21, 10.817, 0.008], [10.369, 10.226, 6.35], [6.461, 1.874, 5.763], [0.221, 1.119, 0.143], [7.919, 2.786, 8.784], [7.276, 11.071, 4.6], [9.121, 0.183, 0.466], [9.664, 2.615, 0.005], [0.975, 8.932, 6.573], [1.011, 7.325, 4.78], [9.506, 1.013, 9.529], [3.603, 9.062, 10.66], [3.266, 8.836, 7.209], [7.95, 5.104, 1.612], [1.845, 1.954, 8.794], [3.599, 0.705, 4.242], [4.023, 7.111, 0.899], [3.519, 4.587, 6.355], [6.255, 3.748, 2.7], [10.249, 1.294, 2.34], [0.475, 8.669, 2.675], [10.964, 3.581, 4.402], [5.357, 9.222, 1.246], [5.838, 1.378, 3.471], [11.049, 0.99, 7.575], [8.457, 1.846, 4.124], [7.394, 1.274, 10.655], [9.122, 5.405, 3.895], [3.396, 6.903, 5.121]], "Ta": [[5.276, 11.039, 10.773], [6.106, 4.08, 7.316], [5.199, 2.688, 9.703], [9.924, 8.016, 4.624], [11.072, 9.878, 0.4], [7.992, 9.246, 0.316], [5.498, 9.298, 8.444], [10.03, 10.041, 8.904], [10.853, 1.069, 4.974], [3.431, 11.255, 8.805], [1.09, 3.332, 6.703], [8.566, 0.65, 6.749], [0.549, 5.769, 9.347], [9.133, 3.247, 6.487], [4.886, 4.542, 0.388], [10.109, 7.639, 10.389], [1.156, 7.5, 0.419], [5.593, 1.951, 0.932], [10.317, 7.653, 7.557], [3.559, 2.852, 2.504], [10.369, 5.104, 0.186], [8.026, 6.404, 5.989], [9.519, 7.48, 1.765], [10.682, 3.198, 8.85], [1.4, 0.148, 2.571], [7.333, 8.71, 3.409], [4.863, 10.861, 6.118], [2.224, 5.03, 0.865], [3.876, 2.079, 6.879], [2.859, 9.406, 4.455], [1.245, 8.714, 9.224], [8.889, 5.363, 8.713], [3.299, 6.759, 9.793], [2.061, 4.726, 4.194], [10.7, 5.421, 6.255], [3.006, 4.236, 8.979], [2.92, 1.955, 11.35], [1.886, 0.039, 6.467], [6.148, 0.81, 8.157], [1.841, 6.423, 7.118], [5.564, 8.225, 5.693], [9.539, 10.272, 2.885], [0.806, 2.945, 2.052], [0.083, 5.848, 2.796], [7.939, 9.26, 6.516]]}}, "run_times": ["tight r²SCAN relaxation in our DFT code, 6 runs (100 atoms): 46 to 159 s each on 16 vCPUs (AMD EPYC).", "r²SCAN relaxations in our DFT code at a strain of each sign, 16 runs (100 atoms): 102 to 442 s each on 16 vCPUs (AMD EPYC, Intel Xeon)."]}